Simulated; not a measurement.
{"formula": "La2Co3IrSi4", "space_group": "P-4m2", "property": "relaxed structure and formation energy", "method": {"name": "r²SCAN", "program": "dft", "known_error": "On magnetic metals in our tests, it missed measured formation enthalpies by 0.08 eV per atom and volumes by 2% on average. Its competing phases and elements may have used one too. Put on one zero, their energies agreed within 0.13 meV per atom in nine of ten, but about one magnetic run in fifty ended in another state."}, "notes": ["A learned potential took the relaxation's first steps, and DFT finished it. No distortion of lower symmetry was looked for, except any that an order of spins or orbitals brings, so the crystal may be unstable against one.", "The values with spin–orbit coupling rest on a further run, with no atom moved and the spins started along c. All the others leave it out.", "The hull is built from a list of measured and predicted phases of these elements, in the same method. Most of those were relaxed by a learned potential and then loosely by DFT, which in a few left the potential's cell as it was.", "In our tests the cohesive energies of 22 transition metals missed by 0.4 eV per atom on average, and a compound carries its elements' errors in proportion.", "The states at the Fermi level are averaged over about 0.1 eV.", "A label such as Co1 counts that element's sites, in the structure's order.", "The formation energy is relative to double hcp La, ferromagnetic fcc Co (lower in r²SCAN than its usual form), fcc Ir and diamond Si.", "Our list of phases has no other structure of this formula, so none was compared.", "r²SCAN puts the magnetic metals Cr, Fe and Co too low in energy beside many of their compounds, so one that has been made can seem unstable, most of all where that element is among its competing phases. In our tests, the formation energies of CoSb, Co₂P, Zr₂Co, HfCo₂, FeGe, FeSi and Cr₃Si lay about 0.1 to 0.2 eV per atom above measured ones, but those of Pt's alloys with Cr or Fe (CrPt₃, FePt, FePt₃ and Fe₃Pt) lay about as far below.", "r²SCAN can give a metal moments that are too large, or that the real one lacks, and can choose the wrong order."], "caution": "Some of these results are doubtful; see the notes after them.", "values": {"formation_energy_eV_per_atom": -0.77, "energy_above_hull_meV_per_atom": 1, "cohesive_energy_eV_per_atom": 5.55, "band_gap_eV": 0.0, "states_at_fermi_level_per_eV_per_atom": 0.44, "unenhanced_sommerfeld_coefficient_mJ_per_K2_per_mol_of_atoms": 1.03, "density_g_per_cm3": 7.62, "volume_Å3_per_atom": 16.55, "magnetic_order": "antiferromagnetic", "kind_of_order_is_decided_in_this_method": false, "net_moment_μB_per_formula_unit": 0.0, "formation_energy_with_spin_orbit_eV_per_atom": -0.769, "band_gap_with_spin_orbit_eV": 0.0, "states_at_fermi_level_with_spin_orbit_per_eV_per_atom": 0.44, "dimensions_of_bonding": 3, "is_polar": false, "nearest_neighbours_Å": {"Co–Si": 2.29, "Ir–Si": 2.35, "La–Si": 3.16}, "neighbours": {"La": "9 Si (4 at 3.16, 4 at 3.18 and 1 at 3.56 Å), 6 Co (4 at 3.18 and 2 at 3.31 Å), 2 Ir at 3.31 Å and 4 La at 4.03 Å [1 more Si at 3.84 Å]", "Co1 and Co2": "4 Si at 2.29 Å, 4 Co at 2.85 Å and 4 La at 3.18 Å", "Co3": "4 Si at 2.35 Å, 4 Ir at 2.85 Å and 4 La at 3.31 Å", "Ir": "4 Si at 2.35 Å, 4 Co at 2.85 Å and 4 La at 3.31 Å", "Si1": "2 Co at 2.35 Å, 2 Ir at 2.35 Å, 1 Si at 2.79 Å and 4 La at 3.18 Å", "Si2": "4 Co at 2.29 Å, 1 Si at 2.79 Å and 4 La at 3.16 Å [1 more La at 3.56 Å]"}, "lowest_mixture_of_other_formulas": [{"formula": "LaCo2Si2", "space_group": "I4/mmm", "share_of_atoms": 0.667, "formation_energy_eV_per_atom": -0.653, "structure_is_from": "the Materials Project"}, {"formula": "La2CoIr3Si4", "space_group": "P-4m2", "share_of_atoms": 0.333, "formation_energy_eV_per_atom": -1.007, "structure_is_by_analogy": true}], "energy_above_that_mixture_meV_per_atom": 1}, "structure": {"cell": {"a": 4.031, "c": 10.187}, "sites": [["La", "2g", 0, 0.5, 0.2419], ["Co", "1a", 0, 0, 0], ["Co", "1b", 0.5, 0.5, 0], ["Co", "1c", 0.5, 0.5, 0.5], ["Ir", "1d", 0, 0, 0.5], ["Si", "2g", 0, 0.5, 0.6187], ["Si", "2g", 0, 0.5, 0.8926]], "relaxed_in": "r²SCAN", "before_relaxation": {"source": "a guess, made by putting other elements into another crystal's structure, and relaxing or resizing it with learned potentials", "space_group": "P-4m2", "cell": {"a": 4.026, "c": 10.22}, "sites": [["La", "2g", 0, 0.5, 0.2416], ["Co", "1a", 0, 0, 0], ["Co", "1b", 0.5, 0.5, 0], ["Co", "1c", 0.5, 0.5, 0.5], ["Ir", "1d", 0, 0, 0.5], ["Si", "2g", 0, 0.5, 0.6181], ["Si", "2g", 0, 0.5, 0.8958]]}}, "notes_on_the_results": {"notes": ["The relaxed crystal is itself among the listed phases, one built by analogy with a form of Nd₂FeCo₃Si₄.", "The magnetic order is undecided, since the lowest states are too close to rank with confidence.", "In its magnetic order, a distortion strains the crystal by up to 0.5%, which is averaged out in the structure that is given."]}, "run_times": {"relaxation_and_ground_state": ["The learned potential PET-OMat, first guess at the structure, which DFT may not use (10 atoms): 7 s on 4 vCPUs (Intel Xeon).", "r²SCAN single point, 7 runs: from 15 s (10 atoms, 196 k-points, light settings) to 69 s (20 atoms, 98 k-points, spin-polarised, light settings) on 4 vCPUs (AMD EPYC), summing to 3.5 min.", "r²SCAN single point, 10 runs (spin-polarised): from 19 s (20 atoms, 108 k-points, light settings) to 2.5 min (40 atoms, 144 k-points) on 16 vCPUs, summing to 9.5 min.", "r²SCAN relaxation, 4 runs (spin-polarised): from 25 s (10 atoms, 256 k-points, 6 steps) to 3.5 min (40 atoms, 81 k-points, 5 steps) on 16 vCPUs (AMD EPYC), summing to 6.2 min.", "r²SCAN single point, 2 runs (spin-polarised, light settings): 72 s (10 atoms, 196 k-points) and 98 s (20 atoms, 98 k-points) on 4 vCPUs (AMD EPYC).", "r²SCAN single point, 3 runs (spin-polarised, light settings): from 42 s (20 atoms, 128 k-points) to 2.1 min (40 atoms, 54 k-points) on 16 vCPUs (AMD EPYC), summing to 3.8 min.", "r²SCAN relaxation (40 atoms, 64 k-points, spin-polarised, 6 steps): 18 min on 16 vCPUs (AMD EPYC).", "r²SCAN single point with band energies (20 atoms, 288 k-points, bands at 150 k-points, spin-polarised): 2.0 min on 16 vCPUs (AMD EPYC).", "r²SCAN single point with density of states (20 atoms, 75 k-points, 600-point k-mesh for the density of states, spin-polarised): 63 s on 16 vCPUs (AMD EPYC).", "r²SCAN+SOC single point with density of states (20 atoms, 75 k-points, 600-point k-mesh for the density of states): 13 min on 16 vCPUs (AMD EPYC).", "Together these used 14 vCPU-hours."]}}